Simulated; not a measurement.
{"formula": "KNpVCl6", "space_group": "P-31c", "property": "effective masses", "method": {"name": "r²SCAN+U+rVV10 without spin–orbit coupling or phonons, as the bare bands' conductivity masses, averaged over each edge's carriers at 300 K", "program": "The DFT code and BoltzTraP2 26.3.1"}, "notes": ["A carrier's mass is the harmonic mean over directions.", "The distance to the next band is the least at one k-point, among the states within 0.1 eV of the edge.", "The masses are averaged over magnetic domains.", "The moments are held in their order, which a real crystal may have lost at 300 K. Another order, even of nearly the same energy, can halve or double a heavy mass.", "Values are capped at 50 mₑ. A heavier mass is only rough, and the interpolation's noise can make it far too light.", "These masses can depend strongly on the U, and with the same U two codes differed by a quarter in one of our tests. Real carriers in such a crystal may hop as small polarons, which are left out.", "In reality an actinide's 5f bands are much changed by spin–orbit coupling and by correlation, which are left out, so the figures for any edge that is made of them are only a rough guide.", "The remaining notes are on the crystal's structure and ground state.", "A partly filled 5f shell has several states in r²SCAN, and a calculation can end in one that is up to 0.1 eV per atom above the lowest, with another gap and another ranking of the magnetic orders.", "The ground state's moments on neptunium are the spins alone, without the orbital moments that spin–orbit coupling brings. The real moments on neptunium, and their order, may be quite different, or they may vanish.", "r²SCAN puts the filled 5f levels of neptunium too high and the empty ones too low, so the real gap may be much wider than r²SCAN's, as it was by 1.5 to 2 eV in our tests of three dioxides.", "With spin–orbit coupling a gap in r²SCAN+U+rVV10 is usually too narrow, so it needn't be nearer the real one than the gap without.", "r²SCAN+U+rVV10 can choose the wrong magnetic order, or give one to a crystal that really has none."], "caution": "Some of these results are doubtful; see the notes after them.", "values": {"electron_mass_mₑ": "over 50", "electron_masses_by_direction_mₑ": {"in the ab plane": "over 50", "along c": "over 50"}, "electron_density_of_states_mass_mₑ": 20, "effective_density_of_conduction_states_at_300_K_per_cm3": 2.3e+21, "distance_to_the_next_conduction_band_of_its_spin_eV": 0.0, "hole_mass_mₑ": "over 50", "hole_masses_by_direction_mₑ": {"in the ab plane": "over 50", "along c": "over 50"}, "hole_density_of_states_mass_mₑ": 21, "effective_density_of_valence_states_at_300_K_per_cm3": 2.3e+21, "distance_to_the_next_valence_band_of_its_spin_eV": 0.0}, "structure": {"cell": {"a": 6.79, "c": 13.17}, "sites": [["K", "2b", 0, 0, 0], ["Np", "2c", "1/3", "2/3", 0.25], ["V", "2d", "2/3", "1/3", 0.25], ["Cl", "12i", 0.0273, 0.3774, 0.6379]], "relaxed_in": "r²SCAN+U+rVV10 (U = 1 eV on V)", "starting_structure": "a calculated one from the Alexandria database"}, "ground_state": {"method": "r²SCAN+U+rVV10", "program": "dft", "energy_above_hull_meV_per_atom": 66, "magnetic_order": "antiferromagnetic"}, "notes_on_the_results": {"notes": ["Electrons: 100 mₑ in the ab plane and 8700 along c, with a harmonic mean of 160. Their density-of-states mass, with all bands and valleys, is 20.3 mₑ. Two bands of one spin meet at the edge, to within 5 meV.", "Holes: 360 mₑ in the ab plane and 750 along c, with a harmonic mean of 430. Their density-of-states mass, with all bands and valleys, is 20.6 mₑ. At the edge's own wavevector, the next band of its spin lies 0.01 eV lower. Among the states within 0.1 eV of the edge, that vertical distance falls to zero.", "The gap of these bands, 1.90 eV, is well under HSE06's, 3.77, so their edges may be other states than the real ones, or have other shapes.", "The magnetic cell is twice as large as the crystal's primitive cell. That folds the bands, so the next band can be the same one, brought from another wavevector.", "The interpolation failed our checks on a uniform k-mesh of 54 points, so these masses are from one of 144, with any finer points near the band edges.", "The remaining notes are on the crystal's structure and ground state.", "In its magnetic order, a distortion strains the crystal by up to 1.1% and shifts atoms by up to 0.05 Å, which is averaged out in the structure that is given.", "The ground state's band edges weren't searched for again with spin–orbit coupling, so its gap with that may be too wide."], "on_the_method": {"known_error": "We have no test on magnets or on bands as narrow as its electrons' and holes', whose masses depend strongly on the functional and the U, and whose real carriers often hop as small polarons."}}, "run_times": {"this_property": ["r²SCAN+U+rVV10 single point with band energies, 12 runs (36 atoms, 54 k-points, spin-polarised): from 2.5 min (bands at 48 k-points) to 13 min (bands at 160 k-points) on 16 vCPUs, summing to 83 min.", "BoltzTraP2, band interpolation and Boltzmann transport, 2 runs (36 atoms, 32 bands): 3 s (48 irreducible k-points) and 5 s (20 irreducible k-points) on 4 vCPUs.", "Together these used 22 vCPU-hours."]}}